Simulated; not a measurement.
{"formula": "CoRh4Pt5", "space_group": "Pmmm", "property": "electric field gradients and quadrupole couplings", "method": {"name": "r²SCAN", "program": "dft", "known_error": "These runs use the DFT code's usual PAW data, as the ground state did."}, "notes": ["The gradients are for atoms at rest. Vzz is the tensor's principal value of largest size. A coupling is the size of eQVzz/h, for the isotope's tabulated quadrupole moment Q (Stone, IAEA, INDC(NDS)-0833, 2021). A site's number counts its element's sites in the structure's order.", "Spin–orbit coupling is left out, which can move the gradients at and beside Pt. In our tests it moved some heavy elements' by next to nothing, and Bi's in Bi₂Se₃ by over half.", "The gradients are those of the magnetic state, whose order, uneven filling of the orbitals or slight distortion can give a site a gradient or an asymmetry that the structure's symmetry forbids. Where it makes a site's atoms differ, the largest is given. An NQR line leaves out the hyperfine field of that order, which would split it.", "The remaining notes are on the crystal's structure and ground state.", "r²SCAN puts the magnetic metals Cr, Fe and Co too low in energy beside many of their compounds, so one that has been made can seem unstable, most of all where that element is among its competing phases.", "The magnetic orders were compared without spin–orbit coupling, which is strong on Rh, and can change which is lowest.", "r²SCAN can give a metal moments that are too large, or that the real one lacks, and can choose the wrong order."], "caution": "Some of these results are doubtful; see the notes after them.", "values": {"sites": {"Co": {"Vzz_1e21_V_per_m2": -4.55, "asymmetry": 0.05, "isotope": "59Co", "quadrupole_coupling_size_MHz": 46.3, "highest_NQR_line_MHz": 9.91}, "Rh1": {"Vzz_1e21_V_per_m2": null}, "Rh2": {"Vzz_1e21_V_per_m2": 0.52, "asymmetry": 0.48}, "Pt1": {"Vzz_1e21_V_per_m2": -2.15, "asymmetry": 0.62, "Vzz_axis": "along c (towards a neighbouring Pt)"}, "Pt2": {"Vzz_1e21_V_per_m2": 0.92, "asymmetry": 0.43, "Vzz_axis": "along a (towards a neighbouring Pt)"}, "Pt3": {"Vzz_1e21_V_per_m2": -2.16, "asymmetry": 0.21, "Vzz_axis": "along a (towards a neighbouring Pt)"}}}, "structure": {"cell": {"a": 2.723, "b": 3.869, "c": 13.623}, "sites": [["Co", "1a", 0, 0, 0], ["Rh", "2q", 0, 0, 0.1973], ["Rh", "2q", 0, 0, 0.3994], ["Pt", "1h", 0.5, 0.5, 0.5], ["Pt", "2t", 0.5, 0.5, 0.0964], ["Pt", "2t", 0.5, 0.5, 0.2972]], "relaxed_in": "r²SCAN", "starting_structure": "a calculated one from the Alexandria database"}, "ground_state": {"method": "r²SCAN", "program": "dft", "energy_above_hull_meV_per_atom": 27, "magnetic_order": "antiferromagnetic"}, "notes_on_the_results": {"notes": ["In 10²¹ V/m², Vzz comes out as +0.17 (asymmetry 0.35) at Rh1. That isn't given as a value, since it changes much with the k-points.", "At Pt1, a coarser mesh of k-points changes the gradient by 8%.", "At Pt2, a coarser mesh of k-points changes the gradient by 10%.", "At Pt3, a coarser mesh of k-points changes the gradient by 8%.", "By Löwdin's projections in the DFT code, Pt1's d orbitals hold 8.86 electrons, and dxy + dx²−y² − (dxz + dyz)/2 − dz² is −0.04, with z along the axis of Vzz; Pt2's d orbitals hold 8.95 electrons, and dxy + dx²−y² − (dxz + dyz)/2 − dz² is +0.03, with z along the axis of Vzz; Pt3's d orbitals hold 8.86 electrons, and dxy + dx²−y² − (dxz + dyz)/2 − dz² is 0.00, with z along the axis of Vzz. These counts move charge from anions to cations, so they compare only between sites with like neighbours, and to about 0.03 electron. A positive imbalance makes Vzz more positive, but uneven p orbitals, which aren't counted, often outweigh it.", "The gradient at Pt1, Pt2 and Pt3 is what is left of large parts that cancel.", "At Co and Rh2, a coarser mesh of k-points may change the gradient by up to a quarter, or by 0.04 × 10²¹ V/m² where it is small.", "We haven't compared a gradient at Pt1, Pt2 and Pt3 with measurement, so the known error doesn't cover it."]}, "run_times": {"this_property": ["r²SCAN single point with electric field gradients (20 atoms, 684 k-points, spin-polarised): 8.4 min on 16 vCPUs (Intel Xeon).", "r²SCAN single point with electric field gradients on a coarser k-mesh as a check (20 atoms, 396 k-points, spin-polarised): 1.8 min on 16 vCPUs (Intel Xeon).", "r²SCAN single point (20 atoms, 308 k-points, spin-polarised): 98 s on 16 vCPUs (AMD EPYC).", "Together these used 3.2 vCPU-hours."]}}